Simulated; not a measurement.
{"formula": "Ca3BiP", "space_group": "P4/mbm", "property": "relaxed structure and formation energy", "method": {"name": "r²SCAN+rVV10", "program": "our DFT code"}, "notes": ["A learned potential took the relaxation's first steps, and DFT finished it. No distortion of lower symmetry was looked for, except any that an order of spins or orbitals brings, so the crystal may be unstable against one.", "The values with spin–orbit coupling rest on a further run, with no atom moved. All the others leave it out. In our tests on six compounds, our DFT code and VASP differed by 0.01 eV per atom on average in the coupling's effect on the formation energy.", "The hull is built from a list of measured and predicted phases of these elements, in the same method. Most of those were relaxed by a learned potential and then loosely by DFT, which in a few left the potential's cell as it was.", "Without spin–orbit coupling, which lowers free atoms of Tl, Pb, Bi and Po, the cohesive energy is too high.", "A label such as Ca1 counts that element's sites, in the structure's order.", "The formation energy is relative to fcc Ca, rhombohedral Bi and black P (measured enthalpies usually start from red P or else from white P, which lies higher).", "Its two gaps alone don't show whether spin–orbit coupling has inverted the bands.", "Without spin–orbit coupling, the gap in r²SCAN+rVV10 of a compound of Pb, Bi or Po can be far wider than the real one, as it is in PbTe and Bi₂Te₃.", "With spin–orbit coupling a gap in r²SCAN+rVV10 is usually too narrow, unless the bands are inverted, so it needn't be nearer the real one than the gap without."], "structure": {"cell": {"a": 7.518, "c": 5.466}, "sites": [["Ca", "2a", 0, 0, 0], ["Ca", "4h", 0.1793, 0.6793, 0.5], ["Bi", "2d", 0, 0.5, 0], ["P", "2b", 0, 0, 0.5]], "relaxed_in": "r²SCAN+rVV10", "before_relaxation": {"source": "a calculated one from the Alexandria database", "space_group": "P4/mbm", "cell": {"a": 7.574, "c": 5.498}, "sites": [["Ca", "2a", 0, 0, 0], ["Ca", "4h", 0.1819, 0.6819, 0.5], ["Bi", "2d", 0, 0.5, 0], ["P", "2b", 0, 0, 0.5]]}}, "values": {"formation_energy_eV_per_atom": -1.198, "energy_above_hull_meV_per_atom": 25, "cohesive_energy_eV_per_atom": 3.75, "band_gap_eV": 0.81, "gap_is_direct": true, "least_direct_gap_eV": 0.81, "density_g_per_cm3": 3.87, "volume_Å3_per_atom": 30.9, "magnetic_order": "none", "formation_energy_with_spin_orbit_eV_per_atom": -1.184, "band_gap_with_spin_orbit_eV": 0.5, "least_direct_gap_with_spin_orbit_eV": 0.5, "dimensions_of_bonding": 3, "is_polar": false, "nearest_neighbours_Å": {"Ca–P": 2.73, "Ca–Bi": 3.33}, "neighbours": {"Ca1": "2 P at 2.73 Å (180° apart) and 4 Bi at 3.76 Å", "Ca2": "2 P at 2.76 Å (148° apart) and 2 Bi at 3.33 Å [CaP₂Bi₂, with angles of 99, 110 and 148°]", "Bi": "8 Ca (4 at 3.33 and 4 at 3.76 Å) [distorted cube; 4 more Ca at 4.37 Å]", "P": "6 Ca (2 at 2.73 and 4 at 2.76 Å) [PCa₆ octahedron]"}, "shortest_distances_of_other_pairs_Å": {"Ca–Ca": 3.81}, "lowest_mixture_of_other_formulas": null, "energy_above_that_mixture_meV_per_atom": null}, "notes_on_the_results": {"notes": ["The crystal lies 25 meV per atom above another structure of this formula, one from OQMD in space group Pnma. That structure has a formation energy of −1.223 eV per atom and 30.9 Å³ per atom, and is listed with 20 atoms in its primitive cell. On its own mesh of k-points, that structure's gap is 1.4 eV in r²SCAN+rVV10.", "No moments survive from a start with parallel spins.", "The band gap is direct, at Γ."], "on_the_method": {"known_error": "On compounds with a large volume per atom in our tests, it missed measured formation enthalpies by 0.06 eV per atom and volumes by 1.7% on average. Its competing phases and elements may have used any of our builds. Put on one zero, their energies agreed within 0.13 meV per atom in nine of ten, but about one magnetic run in fifty ended in another state."}}, "run_times": {"relaxation_and_ground_state": ["The learned potential PET-MAD, first guess at the structure, which DFT may not use (10 atoms): 12 s on 4 vCPUs (AMD EPYC).", "Our DFT code, r²SCAN+rVV10 single point, 3 runs (10 atoms): from 9 s (48 k-points) to 14 s (175 k-points) on 4 vCPUs (AMD EPYC), summing to 35 s.", "Our DFT code, r²SCAN+rVV10 relaxation (10 atoms, 54 k-points, 4 steps): 14 s on 4 vCPUs (AMD EPYC).", "Our DFT code, r²SCAN+rVV10 single point with band energies (10 atoms, 72 k-points, bands at 66 k-points): 9 s on 16 vCPUs (AMD EPYC).", "Our DFT code, r²SCAN+rVV10 single point with band energies (10 atoms, 72 k-points, bands at 3 k-points): 14 s on 4 vCPUs (AMD EPYC).", "Our DFT code, r²SCAN+rVV10+SOC single point with band energies, 2 runs (10 atoms, 48 k-points): 11 s (with a search for the band edges over many further k-points) and 12 s (bands at 9 k-points) on 16 vCPUs (AMD EPYC).", "Together these used 14 vCPU-minutes."]}}